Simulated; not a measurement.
{"formula": "RbC4N5", "space_group": "P2_1/c", "property": "Seebeck coefficient against doping and temperature", "of": {"carriers": "electrons"}, "method": {"name": "Boltzmann equation at a constant relaxation time, on r²SCAN's bands with spin–orbit coupling", "program": "The DFT code and BoltzTraP2 26.3.1", "known_error": "In our only tests with gaps over 1 eV in r²SCAN, on three oxides and TiCoSb, whose gaps reach 2.2 eV, it fell short of all 14 measured coefficients, typically by a third. Our checks add no k-points between the lines that a note describes, so a value can occasionally be off by several times what they show, above all where many bands cross near an edge, as in a supercell."}, "notes": ["Each mass is that of one parabolic band with as many electrons and the same conductivity or Seebeck coefficient.", "The values without an axis are for grains of all orientations side by side. In so low a symmetry the axes are the conductivity's principal ones, which are found anew at each doping and temperature.", "While one sign of carrier conducts, the coefficient depends on how the relaxation time changes with energy, and not on its length. The second set of values has scattering in proportion to the density of states, which in doped crystals missed measurements by more, nearly always falling short, and sometimes had the wrong sign.", "The highest power factor is sought among the dopings of 10¹⁷ to 10²¹ per cm³ that give the coefficient the carriers' own sign, and leave the Fermi level within 0.5 eV of the gap.", "Doping only moves the Fermi level in the static crystal's bands, which is crude at 10²¹ per cm³. Phonon drag and polarons are left out, and whether the crystal can be so doped or so heated isn't calculated.", "The remaining notes are on the crystal's structure and ground state.", "The gap in r²SCAN is typically 20 to 30% too narrow, by our tests."], "caution": "Some of these results are doubtful; see the notes after them.", "values": {"net_doping_per_cm3": [1e+18, 1e+19, 1e+20, 1e+21], "seebeck_coefficient_microvolt_per_K": {"300 K": [-707, -508, -309, -105], "600 K": [-741, -542, -343, -138], "900 K": [-761, -562, -363, -160]}, "seebeck_coefficient_with_scattering_by_density_of_states_microvolt_per_K": {"300 K": [-696, -498, -299, -92], "600 K": [-734, -535, -336, -132], "900 K": [-756, -558, -359, -156]}, "seebeck_coefficient_by_axis_microvolt_per_K": {"best conducting": {"300 K": [-707, -508, -310, null], "600 K": [-744, -545, -346, null], "900 K": [-762, -563, -364, -160]}, "second": {"300 K": [-707, -508, -309, -98], "600 K": [-734, -536, -336, -128], "900 K": [-755, -556, -357, -153]}, "third": {"300 K": [null, null, null, null], "600 K": [null, null, null, null], "900 K": [null, null, null, null]}}, "conductivity_over_relaxation_time_1e18_per_ohm_m_s": {"300 K": [0.0034, 0.034, 0.34, 3.0], "600 K": [0.0024, 0.024, 0.23, 2.0], "900 K": [0.0017, 0.017, 0.17, 1.5]}, "conductivity_over_relaxation_time_by_axis_1e18_per_ohm_m_s": {"best conducting": {"300 K": [0.0058, 0.058, 0.57, null], "600 K": [0.0041, 0.041, 0.41, null], "900 K": [0.003, 0.03, 0.3, 2.6]}, "second": {"300 K": [0.004, 0.04, 0.4, 3.5], "600 K": [0.0027, 0.027, 0.27, 2.2], "900 K": [0.0019, 0.019, 0.19, 1.6]}, "third": {"300 K": [null, null, null, null], "600 K": [null, null, null, null], "900 K": [null, null, null, null]}}, "fermi_level_above_the_conduction_band_bottom_eV": {"300 K": [-0.16, -0.1, -0.04, 0.04], "600 K": [-0.37, -0.25, -0.13, 0.01], "900 K": [-0.59, -0.41, -0.23, -0.04]}, "conductivity_mass_in_electron_masses": {"300 K": [8.3, 8.3, 8.4, 9.5], "600 K": [12, 12, 12, 14], "900 K": [16, 16, 16, 19]}, "seebeck_mass_in_electron_masses": {"300 K": [5.2, 5.2, 5.1, 3.8], "600 K": [3.4, 3.4, 3.3, 2.7], "900 K": [2.6, 2.6, 2.6, 2.2]}, "highest_power_factor_over_relaxation_time_1e10_W_per_m_K2_s": {"300 K": 4.6, "600 K": 4.5, "900 K": 4.0}, "doping_at_that_power_factor_per_cm3": {"300 K": 4e+20, "600 K": 5e+20, "900 K": 6e+20}, "seebeck_coefficient_at_that_power_factor_microvolt_per_K": {"300 K": -188, "600 K": -198, "900 K": -201}, "gap_of_these_bands_eV": 4.15}, "structure": {"cell": {"a": 9.424, "b": 10.64, "c": 7.069, "beta": 102.88}, "sites": [["Rb", "4e", 0.1806, 0.1486, 0.4316], ["C", "4e", 0.1922, 0.5445, 0.4852], ["C", "4e", 0.1938, 0.6764, 0.4755], ["C", "4e", 0.3075, 0.7396, 0.0478], ["C", "4e", 0.4516, 0.7367, 0.6467], ["N", "4e", 0.0765, 0.7458, 0.3923], ["N", "4e", 0.1169, 0.6346, 0.9139], ["N", "4e", 0.192, 0.064, 0.9955], ["N", "4e", 0.2548, 0.6224, 0.0066], ["N", "4e", 0.4297, 0.2182, 0.7711]], "relaxed_in": "r²SCAN", "starting_structure": "a measured one from the Crystallography Open Database"}, "ground_state": {"method": "r²SCAN", "program": "dft", "energy_above_hull_meV_per_atom": 294, "magnetic_order": "none"}, "notes_on_the_results": {"notes": ["The electrons are so heavy that they may hop rather than move in bands, which the calculation assumes.", "The bands have a gap of 4.15 eV, against a gap of 4.15 eV without spin–orbit coupling.", "Within 0.3 eV of their bottom, the conduction bands have minima at the zone-boundary point k = (0.5, 0, 0) (one valley), at the zone-boundary point k = (0, 0, 0.5) (one valley, 0.22 eV higher) and at the zone-boundary point k = (0, 0, 0.5) (one valley, 0.28 eV higher). Here k is in the reciprocal axes of the conventional cell. Valleys with a barrier of under 15 meV between them count as one. Where two bands cross, the interpolation can make the crossing look like a valley.", "The sums count the calculated bands' states within 1.2 eV of the band edges, with BoltzTraP2's limit on the Fermi function's argument (fd._FD_XMAX) set to 60. For the second set, our script finds the mean squared velocity at each energy in bins of 0.005 meV, on up to eight randomly shifted k-meshes.", "BoltzTraP2 interpolated the bands from 154 k-points that symmetry leaves distinct, and misses further points near the edges by about 1 meV. The crystal's lattice planes lie up to 10.6 Å apart, so each k-point near a band edge was put on a line of 12 across the zone, at right angles to those planes. As a check, the sums were repeated with lines of half as many, and with a Fourier series that is smoother from one line to the next, each time with other random shifts. That changes the given tables of Seebeck coefficients and conductivities by 5% or less, with a coefficient's size taken as at least 86 μV/K and at most 500. Any that it changes by over 5%, or doesn't give, is null, as is an axis's coefficient wherever its conductivity is. So is any mass or power factor that rests on one, or itself changes by over 10%, or whose best doping isn't settled."]}, "run_times": {"this_property": ["r²SCAN+SOC single point with band energies, 2 runs (40 atoms, 20 k-points): 46 s (bands at 22 k-points) and 79 s (bands at 48 k-points) on 16 vCPUs (Intel Xeon).", "r²SCAN+SOC single point with band energies (40 atoms, 20 k-points, bands at 122 k-points): 1.9 min on 16 vCPUs (Intel Xeon).", "BoltzTraP2, band interpolation and Boltzmann transport, 3 runs (40 atoms, 22 bands): from 20 s to 26 s (both of those: 154 irreducible k-points) on 4 vCPUs (Intel Xeon), summing to 71 s.", "BoltzTraP2, band interpolation and search for valleys (40 atoms, 22 bands, 38 irreducible k-points): 3 s on 4 vCPUs (Intel Xeon).", "Together these used 68 vCPU-minutes."]}}